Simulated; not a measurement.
{"formula": "NH4Ti(C2O4)2·2H2O", "space_group": "P6_422", "property": "refractive index and optical absorption", "method": {"name": "r²SCAN+U+rVV10 by independent particles, moved to HSE06's gap, without excitons, local fields, phonons or spin–orbit coupling", "program": "dft", "known_error": "We have no test on magnets, and in our tests on 54 other crystals with direct gaps over 1.2 eV, it missed the refractive index measured below the gap by 3% on average."}, "notes": ["In a magnet one shift for all transitions is crude, and those within an ion's own shell, which colour many such crystals, are missing.", "The onsets share the error of HSE06's gap. In our tests on seven magnetic oxides of Ti or V, HSE06's gap was 0.9 to 2.2 eV wider than the measured one.", "The remaining notes are on the crystal's structure and ground state.", "r²SCAN+U+rVV10 can choose the wrong magnetic order, or give one to a crystal that really has none.", "A U can give moments to a compound with one d electron that really has none, as it does the metal SrVO₃, and VO₂, whose ions really pair."], "structure": {"cell": {"a": 8.891, "c": 10.885}, "sites": [["N", "3a", 0, 0, 0], ["H", "12k", 0.0261, 0.105, 0.721], ["H", "12k", 0.101, 0.3639, 0.8203], ["Ti", "3c", 0.5, 0, 0], ["C", "6j", 0.211, 0.422, 0.5], ["C", "6j", 0.3091, 0.6182, 0.5], ["O", "6h", 0.2494, 0, 0.5], ["O", "12k", 0.0753, 0.3487, 0.4369], ["O", "12k", 0.2386, 0.5498, 0.2244]], "relaxed_in": "r²SCAN+U+rVV10 (U = 1.4 eV on Ti)", "starting_structure": "a measured one from the Crystallography Open Database"}, "values": {"refractive_index_at_long_wavelengths": 1.63, "electronic_permittivity": 2.65, "refractive_index_at_589_nm": 1.68, "refractive_index_at_589_nm_by_polarisation": {"across c": 1.68, "along c": 1.67}, "birefringence_at_long_wavelengths": 0.033, "birefringence_at_589_nm": 0.01, "abbe_number": 9.0, "onset_of_direct_absorption_at_1_per_μm_eV": 2.87, "onset_above_band_gap_eV": 0.04, "onset_of_direct_absorption_at_10_per_μm_eV": 2.88, "direct_absorption_at_589_nm_per_μm": 0, "efficiency_of_an_ideal_solar_cell_0.5_μm_thick_by_direct_absorption_percent": 5.7}, "ground_state": {"method": "r²SCAN+U+rVV10", "program": "dft", "energy_above_hull_meV_per_atom": 64, "magnetic_order": "antiferromagnetic"}, "notes_on_the_results": {"notes": ["Every transition is moved up by 0.99 eV, which makes the least direct gap 2.87 eV, as in HSE06. The band gap in HSE06 is 2.83 eV, and without phonons nothing is absorbed between the two.", "The transition across r²SCAN+U+rVV10's least direct gap is weak: its Kane energy 2|p|²/m is 0.05 eV, as a mean over polarisations (0.00 across c and 0.14 along c). Several states lie at each end, and the Kane energy is summed over those at one end. The first transition at that point whose mean Kane energy is 1 eV or more lies 3.04 eV higher. But absorption is strong just above that gap, so the transition across the least direct gap doesn't describe the edge.", "Up to 10 eV, the mean ε₂, smoothed by 0.1 eV, has peaks of 2.1 at 6.5 eV, 2.0 at 7.2 eV, 1.3 at 7.8 eV and 2.2 at 9.0 eV.", "Sunlight (AM1.5G) offers 2.9 mA/cm² above the band gap of 2.83 eV, of which a film 500 nm thick on a mirror, with no reflection at its front, absorbs 2.4. With only the radiative loss of a perfect absorber with that gap, a film's efficiency would be 5.7%."]}, "run_times": {"this_property": ["HSE06 single point with band energies (144 atoms, 4 k-points, bands at 1 k-point, spin-polarised): 69 s on 32 vCPUs (AMD EPYC).", "r²SCAN+U+rVV10 single point with independent-particle optics (144 atoms, 50 k-points, 687 bands, k·p interpolation between the k-points, spin-polarised): 7.2 min on 16 vCPUs (AMD EPYC).", "r²SCAN+U+rVV10 single point with independent-particle optics (144 atoms, 50 k-points, 1 k-point for the optics, 217 empty bands, spin-polarised): 7.5 min on 16 vCPUs (AMD EPYC).", "Together these used 4.5 vCPU-hours."]}}